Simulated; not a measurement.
{"formula": "Pd6Au5In", "space_group": "Cmmm", "property": "relaxed structure and formation energy", "method": {"name": "r²SCAN", "program": "dft", "known_error": "On alloys and other crystals with few anions or none in our tests, it missed measured formation enthalpies by 0.05 eV per atom and volumes by 1.5% on average. Its competing phases and elements may have used any of our builds. Put on one zero, their energies agreed within 0.13 meV per atom in nine of ten, but about one magnetic run in fifty ended in another state."}, "notes": ["The values with spin–orbit coupling rest on a further run, with no atom moved. All the others leave it out.", "The hull is built from a list of measured and predicted phases of these elements, in the same method. Most of those were relaxed by a learned potential and then loosely by DFT, which in a few left the potential's cell as it was.", "In our tests the cohesive energies of 22 transition metals missed by 0.4 eV per atom on average, and a compound carries its elements' errors in proportion.", "The states at the Fermi level are averaged over about 0.1 eV.", "A label such as Pd1 counts that element's sites, in the structure's order.", "The formation energy is relative to fcc Pd (ferromagnetic in r²SCAN, unlike the real metal; the moments lower that metal by about 10 meV per Pd atom), fcc Au and tetragonal In."], "values": {"formation_energy_eV_per_atom": -0.244, "energy_above_hull_meV_per_atom": 1, "cohesive_energy_eV_per_atom": 3.92, "band_gap_eV": 0.0, "states_at_fermi_level_per_eV_per_atom": 0.28, "unenhanced_sommerfeld_coefficient_mJ_per_K2_per_mol_of_atoms": 0.66, "density_g_per_cm3": 14.7, "volume_Å3_per_atom": 16.36, "magnetic_order": "none", "formation_energy_with_spin_orbit_eV_per_atom": -0.248, "band_gap_with_spin_orbit_eV": 0.0, "states_at_fermi_level_with_spin_orbit_per_eV_per_atom": 0.3, "dimensions_of_bonding": 3, "is_polar": false, "nearest_neighbours_Å": {"Pd–In": 2.77, "Pd–Au": 2.78}, "neighbours": {"Pd1": "2 In at 2.77 Å, 6 Au (2 at 2.80, 2 at 2.81 and 2 at 2.82 Å) and 4 Pd at 2.98 Å [cuboctahedron]", "Pd2": "7 Au (2 at 2.78, 4 at 2.80 and 1 at 2.81 Å), 1 In at 2.78 Å and 4 Pd (2 at 2.98 and 2 at 3.02 Å) [cuboctahedron]", "Au1": "8 Pd (4 at 2.78 and 4 at 2.82 Å) and 4 Au at 2.99 Å [cuboctahedron]", "Au2": "8 Pd (4 at 2.80 and 4 at 2.81 Å) and 4 Au (2 at 2.99 and 2 at 3.01 Å) [cuboctahedron]", "Au3": "8 Pd (2 at 2.78 and 6 at 2.80 Å), 2 Au at 2.94 Å and 2 In at 3.02 Å [cuboctahedron]", "In": "8 Pd (4 at 2.77 and 4 at 2.78 Å) and 4 Au at 3.02 Å [cuboctahedron]"}, "lowest_mixture_of_other_formulas": [{"formula": "Pd4Au3In", "space_group": "I4/mmm", "share_of_atoms": 0.667, "formation_energy_eV_per_atom": -0.313, "structure_is_from": "Alexandria"}, {"formula": "PdAu", "space_group": "I4_1/amd", "share_of_atoms": 0.333, "formation_energy_eV_per_atom": -0.111, "structure_is_from": "our own calculations"}], "energy_above_that_mixture_meV_per_atom": 1}, "structure": {"cell": {"a": 4.244, "b": 12.695, "c": 7.288}, "sites": [["Pd", "4k", 0, 0, 0.2556], ["Pd", "8n", 0, 0.3348, 0.2502], ["Au", "2b", 0.5, 0, 0], ["Au", "4i", 0, 0.1659, 0], ["Au", "4j", 0, 0.1697, 0.5], ["In", "2c", 0.5, 0, 0.5]], "relaxed_in": "r²SCAN", "before_relaxation": {"source": "a guess, made by putting other elements into a known structure and scaling its cell", "space_group": "Cmmm", "cell": {"a": 4.521, "b": 13.585, "c": 6.508}, "sites": [["Pd", "4k", 0, 0, 0.2345], ["Pd", "8n", 0, 0.3285, 0.241], ["Au", "2b", 0.5, 0, 0], ["Au", "4i", 0, 0.1654, 0], ["Au", "4j", 0, 0.17, 0.5], ["In", "2c", 0.5, 0, 0.5]]}}, "notes_on_the_results": {"notes": ["DFT reaches this structure both by itself and after a learned potential has taken the relaxation's first steps. No distortion of lower symmetry was looked for, except any that an order of spins or orbitals brings, so the crystal may be unstable against one.", "Another structure of this formula, one from Alexandria in space group Immm, is level with the crystal, and has nearly the same volume.", "No lower state came from starting with parallel spins."]}, "run_times": {"relaxation_and_ground_state": ["The learned potential PET-MAD, first guess at the structure, which DFT may not use (12 atoms): 19 s on 4 vCPUs (Intel Xeon).", "r²SCAN single point, 5 runs (12 atoms): from 19 s (162 k-points, light settings) to 37 s (162 k-points, spin-polarised, light settings) on 4 vCPUs (Intel Xeon), summing to 2.3 min.", "r²SCAN single point (12 atoms, 480 k-points): 18 s on 16 vCPUs (Intel Xeon).", "r²SCAN relaxation, 4 runs (12 atoms): from 15 s (192 k-points, 2 steps) to 41 s (480 k-points, 6 steps) on 16 vCPUs (Intel Xeon), summing to 95 s.", "r²SCAN relaxation (12 atoms, 72 k-points, 5 steps): 35 s on 4 vCPUs (Intel Xeon).", "r²SCAN single point with band energies (12 atoms, 216 k-points, bands at 208 k-points): 19 s on 16 vCPUs (Intel Xeon).", "r²SCAN single point with density of states (12 atoms, 96 k-points, 768-point k-mesh for the density of states): 15 s on 16 vCPUs (Intel Xeon).", "r²SCAN+SOC single point with density of states (12 atoms, 96 k-points, 768-point k-mesh for the density of states): 48 s on 16 vCPUs (Intel Xeon).", "Together these used 65 vCPU-minutes."]}}